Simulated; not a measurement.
{"formula": "Hf2FeCo2IrAl2", "space_group": "P-4m2", "property": "relaxed structure and formation energy", "method": {"name": "r²SCAN", "program": "dft", "known_error": "On magnetic metals in our tests, it missed measured formation enthalpies by 0.08 eV per atom and volumes by 2% on average. Its competing phases and elements may have used any of our builds. Put on one zero, their energies agreed within 0.13 meV per atom in nine of ten, but about one magnetic run in fifty ended in another state."}, "notes": ["A learned potential took the relaxation's first steps, and DFT finished it. No distortion of lower symmetry was looked for, except any that an order of spins or orbitals brings, so the crystal may be unstable against one.", "The values with spin–orbit coupling rest on a further run, with no atom moved and the spins started along c. All the others leave it out.", "The hull is built from a list of measured and predicted phases of these elements, in the same method. Most of those were relaxed by a learned potential and then loosely by DFT, which in a few left the potential's cell as it was.", "In our tests the cohesive energies of 22 transition metals missed by 0.4 eV per atom on average, and a compound carries its elements' errors in proportion.", "The states at the Fermi level are averaged over about 0.1 eV.", "A label such as Co1 counts that element's sites, in the structure's order.", "Our list of phases has no other structure of this formula, so none was compared.", "r²SCAN puts the magnetic metals Cr, Fe and Co too low in energy beside many of their compounds, so one that has been made can seem unstable, most of all where that element is among its competing phases. In our tests, the formation energies of CoSb, Co₂P, Zr₂Co, HfCo₂, FeGe, FeSi and Cr₃Si lay about 0.1 to 0.2 eV per atom above measured ones, but those of Pt's alloys with Cr or Fe (CrPt₃, FePt, FePt₃ and Fe₃Pt) lay about as far below.", "r²SCAN can give a metal moments that are too large, or that the real one lacks, and can choose the wrong order."], "caution": "Some of these results are doubtful; see the notes after them.", "structure": {"cell": {"a": 4.299, "c": 6.139}, "sites": [["Hf", "2g", 0, 0.5, 0.2404], ["Fe", "1a", 0, 0, 0], ["Co", "1b", 0.5, 0.5, 0], ["Co", "1d", 0, 0, 0.5], ["Ir", "1c", 0.5, 0.5, 0.5], ["Al", "2g", 0, 0.5, 0.7554]], "relaxed_in": "r²SCAN", "before_relaxation": {"source": "a calculated one from the Open Quantum Materials Database", "space_group": "P-4m2", "cell": {"a": 4.309, "c": 6.108}, "sites": [["Hf", "2g", 0, 0.5, 0.2387], ["Fe", "1a", 0, 0, 0], ["Co", "1b", 0.5, 0.5, 0], ["Co", "1d", 0, 0, 0.5], ["Ir", "1c", 0.5, 0.5, 0.5], ["Al", "2g", 0, 0.5, 0.7552]]}}, "values": {"formation_energy_eV_per_atom": -0.612, "energy_above_hull_meV_per_atom": 51, "cohesive_energy_eV_per_atom": 5.76, "band_gap_eV": 0.0, "states_at_fermi_level_per_eV_per_atom": 0.25, "unenhanced_sommerfeld_coefficient_mJ_per_K2_per_mol_of_atoms": 0.59, "density_g_per_cm3": 11.37, "volume_Å3_per_atom": 14.18, "magnetic_order": "antiferromagnetic", "kind_of_order_is_decided_in_this_method": false, "net_moment_μB_per_formula_unit": 0.0, "formation_energy_with_spin_orbit_eV_per_atom": -0.615, "band_gap_with_spin_orbit_eV": 0.0, "states_at_fermi_level_with_spin_orbit_per_eV_per_atom": 0.26, "dimensions_of_bonding": 3, "is_polar": false, "nearest_neighbours_Å": {"Hf–Co": 2.61, "Hf–Fe": 2.61, "Co–Al": 2.62, "Fe–Al": 2.62, "Ir–Al": 2.66}, "neighbours": {"Hf": "2 Fe at 2.61 Å, 4 Co (2 at 2.61 and 2 at 2.68 Å), 2 Ir at 2.68 Å and 6 Al (1 at 2.98, 4 at 3.04 and 1 at 3.16 Å)", "Fe": "4 Hf at 2.61 Å, 4 Al at 2.62 Å and 6 Co (4 at 3.04 and 2 at 3.07 Å)", "Co1": "4 Hf at 2.61 Å, 4 Al at 2.62 Å, 4 Fe at 3.04 Å and 2 Ir at 3.07 Å", "Co2": "4 Al at 2.66 Å, 4 Hf at 2.68 Å, 4 Ir at 3.04 Å and 2 Fe at 3.07 Å", "Ir": "4 Al at 2.66 Å, 4 Hf at 2.68 Å and 6 Co (4 at 3.04 and 2 at 3.07 Å)", "Al": "2 Fe at 2.62 Å, 4 Co (2 at 2.62 and 2 at 2.66 Å), 2 Ir at 2.66 Å and 6 Hf (1 at 2.98, 4 at 3.04 and 1 at 3.16 Å)"}, "lowest_mixture_of_other_formulas": [{"formula": "HfIrAl", "space_group": "Pnma", "share_of_atoms": 0.375, "formation_energy_eV_per_atom": -1.016, "structure_is_from": "OQMD"}, {"formula": "Co2HfAl", "space_group": "Fm-3m", "share_of_atoms": 0.333, "formation_energy_eV_per_atom": -0.554, "structure_is_from": "the Materials Project"}, {"formula": "Co2FeAl", "space_group": "Fm-3m", "share_of_atoms": 0.167, "formation_energy_eV_per_atom": -0.393, "structure_is_from": "the Materials Project"}, {"formula": "HfFe2", "space_group": "Fd-3m", "share_of_atoms": 0.125, "formation_energy_eV_per_atom": -0.256, "structure_is_from": "the Materials Project"}], "energy_above_that_mixture_meV_per_atom": 51}, "notes_on_the_results": {"notes": ["The formation energy is relative to hcp Hf, ferromagnetic bcc Fe, ferromagnetic fcc Co (lower in r²SCAN than its usual form), fcc Ir and fcc Al.", "The magnetic order is undecided, since the lowest states are too close to rank with confidence.", "In its magnetic order, a distortion strains the crystal by up to 0.7%, which is averaged out in the structure that is given.", "Its electrons could fill whole bands, but these overlap the next by at least 1.60 eV."]}, "run_times": {"relaxation_and_ground_state": ["The learned potential PET-OMat, first guess at the structure, which DFT may not use (8 atoms): 7 s on 4 vCPUs (Intel Xeon).", "r²SCAN single point, 2 runs (8 atoms, spin-polarised): 51 s (96 k-points) and 57 s (360 k-points, light settings) on 4 vCPUs (AMD EPYC).", "r²SCAN single point (16 atoms, 196 k-points, spin-polarised, light settings): 2.8 min on 16 vCPUs (AMD EPYC).", "r²SCAN relaxation, 9 runs (spin-polarised): from 13 s (8 atoms, 360 k-points, 5 steps) to 73 s (16 atoms, 200 k-points, 6 steps) on 16 vCPUs (AMD EPYC), summing to 5.1 min.", "r²SCAN single point, 14 runs (8 atoms): from 10 s (392 k-points, light settings) to 57 s (768 k-points, spin-polarised) on 4 vCPUs (AMD EPYC), summing to 6.5 min.", "r²SCAN single point, 10 runs (16 atoms, spin-polarised): from 21 s (200 k-points, light settings) to 66 s (256 k-points, light settings) on 16 vCPUs (AMD EPYC), summing to 6.4 min.", "r²SCAN relaxation, with its SCF unconverged (8 atoms, 294 k-points, spin-polarised, 1 step): 1.8 min on 16 vCPUs (AMD EPYC).", "r²SCAN relaxation (8 atoms, 294 k-points, spin-polarised, 9 steps): 5.1 min on 16 vCPUs (AMD EPYC).", "r²SCAN single point with band energies (16 atoms, 384 k-points, bands at 184 k-points, spin-polarised): 94 s on 16 vCPUs (AMD EPYC).", "r²SCAN single point with density of states (16 atoms, 5×5×5 k-mesh, 10×10×10 k-mesh for the density of states, spin-polarised): 67 s on 16 vCPUs (AMD EPYC).", "r²SCAN+SOC single point with density of states (16 atoms, 5×5×5 k-mesh, 10×10×10 k-mesh for the density of states): 2.6 min on 16 vCPUs (AMD EPYC).", "Together these used 7.6 vCPU-hours."]}}